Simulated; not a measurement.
{"formula": "Tl2Hg3S4", "space_group": "C2/c", "property": "the gap in a hybrid made for molecules, with unscreened exchange at long range", "method": {"name": "a long-range corrected hybrid, starting from the crystal as relaxed in r²SCAN+rVV10", "program": "dft", "settings": {"hybrid": "CAM-B3LYP"}, "run_in": "CAM-B3LYP", "as_run": ["The DFT code calculated the crystal as relaxed in r²SCAN+rVV10, with no atom moved, in CAM-B3LYP, which has 19% exact exchange at short range and 65% at long range, with parameters fitted to molecules."], "in_general": "CAM-B3LYP (Yanai et al., 2004) and LC-ωPBE (Vydrov and Scuseria, 2006) lack a crystal's screening. Spin–orbit coupling and zero-point motion are left out. Allowing for those, in our tests CAM-B3LYP's gaps were 1 to 3 eV too wide in semiconductors and main-group oxides, and LC-ωPBE's 4 to 5, reaching 5 and 7 with partly filled d shells. CAM-B3LYP was within about 1 eV in alkali halides and alkaline-earth fluorides. The DFT code gives the levels and the moments. Our own scripts find the band edges, taking levels between the k-mesh's points from a like hybrid of shorter range.", "caveats": ["Spin–orbit coupling, which is left out, may narrow this gap. In our tests on 202 insulators with thallium, pooled over methods from PBE and r²SCAN to hybrids and G₀W₀, it took 0.15 eV off the gap in the median, and up to 1.0."]}, "notes": ["The DFT code calculated the crystal as relaxed in r²SCAN+rVV10, with no atom moved, in CAM-B3LYP, which has 19% exact exchange at short range and 65% at long range, with parameters fitted to molecules."], "structure": {"cell": {"a": 11.538, "b": 6.734, "c": 12.999, "beta": 114.91}, "sites": [["Tl", "8f", 0.1744, 0.0786, 0.0499], ["Hg", "4e", 0, 0.125, 0.25], ["Hg", "8f", 0.059, 0.3869, 0.6527], ["S", "8f", 0.0888, 0.3516, 0.4265], ["S", "8f", 0.1804, 0.1117, 0.7556]], "relaxed_in": "r²SCAN+rVV10", "starting_structure": "a measured one from the Crystallography Open Database"}, "values": {"band_gap_by_CAM-B3LYP_in_eV": 4.93}, "notes_on_the_results": {"notes": ["Band gap (CAM-B3LYP): 4.93 eV, indirect, from a point near k = (0.73, 0.4, −0.24) to the zone-boundary point k = (0.5, 0.5, 0). At their nearest, the two edges' k-points lie 0.17 Å⁻¹ apart. The least direct gap is 4.94 eV, at the zone-boundary point k = (0.5, 0.5, 0). Spin–orbit coupling, which is left out, may narrow this gap. In our tests on 202 insulators with thallium, pooled over methods from PBE and r²SCAN to hybrids and G₀W₀, it took 0.15 eV off the gap in the median, and up to 1.0. r²SCAN+rVV10's own gap is 1.77 eV, from a point near k = (0.73, 0.4, −0.24) to Γ, and its least direct gap is 1.98 eV. Here k is in the reciprocal axes of the conventional cell."]}, "run_times": {"this_calculation": ["CAM-B3LYP single point (18 atoms, 24 k-points): 4.0 min on 16 vCPUs (Intel Xeon).", "The DFT code, double-range-separated hybrid single point with band energies (18 atoms, 24 k-points, bands at 4 k-points): 2.9 min on 16 vCPUs (AMD EPYC).", "Together these used 1.8 vCPU-hours."]}}